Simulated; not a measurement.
{"formula": "CuV2O6", "space_group": "C2/m", "property": "band gap", "method": {"name": "HSE06, without phonons or spin–orbit coupling", "program": "dft", "known_error": "In our tests on nine magnetic oxides of copper, HSE06's gap was always wider than the measured one, by 1.4 eV on average."}, "notes": ["Whether the gap is direct is judged in the zone of the magnetic cell, which is twice as large as the crystal's primitive cell and folds its bands.", "Excitations within a partly filled d shell can absorb light far below this gap.", "The remaining notes are on the crystal's structure and ground state.", "r²SCAN can choose the wrong magnetic order, or give one to a crystal that really has none."], "caution": "The crystal's structure or ground state is in some doubt; see the notes after the results.", "values": {"band_gap_eV": 3.31, "gap_type": "indirect", "least_direct_gap_eV": 3.35, "sizes_of_the_largest_moments_within_atomic_spheres_μB": {"Cu": 0.76}}, "measured": ["Measured on CuV2O6 (triclinic, P-1): ordered moment 0.7 μB (for Cu, 0 K, powder neutron diffraction with NMR extrapolation).", "Measured on CuV2O6 (triclinic, P-1): ordered moment 0.72 μB (for Cu, 0 K, powder neutron diffraction with NMR extrapolation).", "Measured on CuV2O6 (P-1): ordered moment 0.72 μB (for Cu, assuming one of two possible magnetic structures, extrapolated to 0 K, by neutron diffraction, on a powder)."], "structure": {"cell": {"a": 9.199, "b": 3.502, "c": 6.507, "beta": 109.02}, "sites": [["Cu", "2a", 0, 0, 0], ["V", "4i", 0.1986, 0, 0.6646], ["O", "4i", 0.0372, 0, 0.7337], ["O", "4i", 0.3033, 0, 0.4278], ["O", "4i", 0.3464, 0, 0.892]], "relaxed_in": "r²SCAN", "starting_structure": "a calculated one from the Open Quantum Materials Database"}, "ground_state": {"method": "r²SCAN", "program": "dft", "energy_above_hull_meV_per_atom": 8, "band_gap_eV": 1.22, "magnetic_order": "antiferromagnetic"}, "notes_on_the_results": {"notes": ["The remaining notes are on the crystal's structure and ground state.", "The crystal lies 8 meV per atom above another structure of this formula, one from the Materials Project in space group P-1."]}, "run_times": {"this_property": ["HSE06 single point with band energies (18 atoms, 36 k-points, bands at 4 k-points, spin-polarised): 36 s on 16 vCPUs (AMD EPYC)."]}}